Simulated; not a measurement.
{"formula": "BiVO4", "space_group": "I4_1/a", "property": "relaxed structure and formation energy", "method": {"name": "r²SCAN", "program": "dft", "known_error": "On oxides and halides in our tests, it missed measured formation enthalpies by 0.07 eV per atom and volumes by 1% on average. Its competing phases and elements may have used one too. Put on one zero, their energies agreed within 0.13 meV per atom in nine of ten, but about one magnetic run in fifty ended in another state."}, "notes": ["A learned potential took the relaxation's first steps, and DFT finished it. No distortion of lower symmetry was looked for, except any that an order of spins or orbitals brings, so the crystal may be unstable against one.", "The values with spin–orbit coupling rest on a further run, with no atom moved. All the others leave it out. In our tests on four compounds of Pb, formation energies lay 0.12 eV per atom below measured enthalpies on average without the coupling, and 0.03 below with it.", "The hull is built from a list of measured and predicted phases of these elements, in the same method. Most of those were relaxed by a learned potential and then loosely by DFT, which in a few left the potential's cell as it was.", "In our tests the cohesive energies of 22 transition metals missed by 0.4 eV per atom on average, and a compound carries its elements' errors in proportion.", "Without spin–orbit coupling, which lowers free atoms of Tl, Pb, Bi and Po, the cohesive energy is too high.", "The formation energy is relative to rhombohedral Bi, bcc V and O₂ molecules.", "With spin–orbit coupling a gap in r²SCAN is usually too narrow, so it needn't be nearer the real one than the gap without."], "values": {"formation_energy_eV_per_atom": -2.116, "energy_above_hull_meV_per_atom": 0, "cohesive_energy_eV_per_atom": 5.17, "band_gap_eV": 2.42, "gap_is_direct": false, "least_direct_gap_eV": 2.49, "density_g_per_cm3": 7.06, "volume_Å3_per_atom": 12.7, "magnetic_order": "none", "formation_energy_with_spin_orbit_eV_per_atom": -2.022, "band_gap_with_spin_orbit_eV": 2.28, "least_direct_gap_with_spin_orbit_eV": 2.35, "dimensions_of_bonding": 3, "is_polar": false, "nearest_neighbours_Å": {"V–O": 1.72, "Bi–O": 2.43}, "neighbours": {"Bi": "8 O (4 at 2.43 and 4 at 2.47 Å) [BiO₈ triangular dodecahedron]", "V": "4 O at 1.72 Å [VO₄ tetrahedron, angles 106 to 116°]", "O": "1 V at 1.72 Å and 2 Bi at 2.43 and 2.47 Å"}, "shortest_distances_of_other_pairs_Å": {"Bi–V": 3.62, "Bi–Bi": 3.87, "V–V": 3.87}, "lowest_mixture_of_other_formulas": [{"formula": "Bi4V2O11", "space_group": "P2_1/c", "share_of_atoms": 0.708, "formation_energy_eV_per_atom": -1.881, "structure_is_from": "the Materials Project"}, {"formula": "V2O5", "space_group": "P4/n", "share_of_atoms": 0.292, "formation_energy_eV_per_atom": -2.478, "structure_is_from": "our own calculations"}], "energy_above_that_mixture_meV_per_atom": -61}, "measured": ["Measured at 295 K, in space group C2/c: a = 7.247 Å, b = 11.697 Å, c = 5.090 Å and β = 134.22° (Sleight et al., Materials Research Bulletin, 1979; COD 9013437). The relaxed volume is 1.4% smaller. The relaxed crystal is more symmetric than the measured one: its cell's shape differs by strains of up to 1.1%, and its atoms are displaced by up to 0.10 Å.", "The measured melting point is 1213 K (quoted by Mohamed et al., RSC Advances, 2019).", "The measured thermal conductivity of the lattice is 1.74 W/(m K), at room temperature, by the laser flash method, on a dense polycrystal, for the crystal whose published structure has space group C2/c (Nataf et al., arXiv:2307.14641, 2023).", "The measured highest Raman-active phonon that isn't an LO mode is 831 cm⁻¹, at room temperature, by Raman scattering, on single crystals and a powder, for the crystal whose published structure has space group C2/c (Pellicer-Porres et al., Physical Review B, 2018).", "The measured static permittivity is about 68, by microwave measurement at 5 GHz, on a polycrystal, for the crystal whose published structure has space group C2/c (quoted by Zhou et al., Journal of Materials Chemistry C, 2018).", "The measured quadrupole coupling of its V atoms is 4.97 MHz, for ⁵¹V, by solid-state nuclear magnetic resonance, on a polycrystal, for the crystal whose published structure has space group C2/c (Yang et al., Nature Communications, 2018).", "The measured isotropic chemical shift of its V atoms is −420.7 ppm, relative to liquid VOCl₃, by magic-angle-spinning NMR, on a polycrystal, for the crystal whose published structure has space group C2/c (Yang et al., Nature Communications, 2018).", "The measured span of the chemical-shift tensor of its V atoms is 146.8 ppm, by magic-angle-spinning NMR, on a polycrystal, for the crystal whose published structure has space group C2/c (Yang et al., Nature Communications, 2018).", "The measured asymmetry of the field gradient of its V atoms is 0.38, by solid-state ⁵¹V NMR, on a polycrystal, for the crystal whose published structure has space group C2/c (Yang et al., Nature Communications, 2018).", "A measured gap includes the effects of vibrations and of spin–orbit coupling, which usually narrow it, and an optical one is lower again by the exciton's binding. Where the gap is indirect, a value that isn't said to be direct or indirect may be the lowest direct gap.", "Measured on BiVO4 (pucherite, Pbcn): density 6.63 g/cm³ (calculated from unit cell, X-ray).", "Measured on BiVO4 (pucherite, Pbcn): density 6.69 g/cm³.", "Measured on VBiO4 (Pbcn): volume 13.44 Å³/atom (diffraction).", "Measured on VBiO4 (Pbcn): volume 13.51 Å³/atom (diffraction)."], "structure": {"origin_choice": 2, "cell": {"a": 5.121, "c": 11.621}, "sites": [["Bi", "4a", 0, 0.25, 0.125], ["V", "4b", 0, 0.25, 0.625], ["O", "16f", 0.1391, 0.0011, 0.7037]], "relaxed_in": "r²SCAN", "before_relaxation": {"source": "a measured one from the Crystallography Open Database", "space_group": "C2/c", "cell": {"a": 7.247, "b": 11.697, "c": 5.09, "beta": 134.22}, "sites": [["Bi", "4e", 0, 0.1335, 0.25], ["V", "4e", 0, 0.63, 0.25], ["O", "8f", 0.1465, 0.2918, 0.6388], ["O", "8f", 0.2394, 0.4493, 0.1204]]}}, "notes_on_the_results": {"notes": ["The crystal's relaxation began in space group C2/c with 12 atoms in the primitive cell, and ended within 0.03 Å of the higher symmetry of space group I4_1/a.", "Through its 8 O, Bi shares edges with 4 Bi, and corners with 8 V. Through its 4 O, V shares corners with 8 Bi.", "The V₂O₅ in the mixture lies 12 meV per atom below a measured form, which is in space group Pmmn (COD 2020756).", "Another structure of this formula, a measured one (COD 9011741) in space group I4_1/amd, lies 1 meV per atom above the crystal, which counts as a tie, and its volume is about 13% larger.", "The relaxed crystal is itself among the listed phases, one from the Materials Project, and the Materials Project or the COD lists a sample in its space group.", "No moments survive from a start with parallel spins.", "The band gap is indirect, from a point near k = (0.35, 0.32, 0) to a point near k = (0.5, 0.09, 0). The least direct gap lies at a point near k = (0.46, 0.11, 0). Here k is in the reciprocal axes of the conventional cell.", "Without spin–orbit coupling, a wide gap in r²SCAN of an oxide of Bi is typically within about 10% of the measured edge of absorption."]}, "run_times": {"relaxation_and_ground_state": ["r²SCAN single point, 3 runs (12 atoms): from 5 s (36 k-points) to 7 s (75 k-points, spin-polarised) on 4 vCPUs (AMD EPYC), summing to 18 s.", "r²SCAN relaxation (12 atoms, 75 k-points, 9 steps): 12 s on 4 vCPUs (AMD EPYC 9R45).", "r²SCAN single point with band energies, 3 runs (12 atoms, 75 k-points): from 7 s (bands at 58 k-points) to 11 s (bands at 82 k-points) on 4 vCPUs (AMD EPYC), summing to 28 s.", "r²SCAN+SOC single point with band energies, 2 runs (12 atoms, 36 k-points): 6 s (bands at 13 k-points) and 7 s (with a search for the band edges over many further k-points) on 16 vCPUs (AMD EPYC).", "Together these used 7.3 vCPU-minutes."]}}